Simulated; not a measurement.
{"formula": "Fe4NiIrSi2", "space_group": "P-4m2", "property": "relaxed structure and formation energy", "method": {"name": "r²SCAN", "program": "dft", "known_error": "On magnetic metals in our tests, it missed measured formation enthalpies by 0.08 eV per atom and volumes by 2% on average. Its competing phases and elements may have used any of our builds. Put on one zero, their energies agreed within 0.13 meV per atom in nine of ten, but about one magnetic run in fifty ended in another state."}, "notes": ["A learned potential took the relaxation's first steps, and DFT finished it. No distortion of lower symmetry was looked for, except any that an order of spins or orbitals brings, so the crystal may be unstable against one.", "The values with spin–orbit coupling rest on a further run, with no atom moved and the spins started along c. All the others leave it out.", "The hull is built from a list of measured and predicted phases of these elements, in the same method. Most of those were relaxed by a learned potential and then loosely by DFT, which in a few left the potential's cell as it was.", "In our tests the cohesive energies of 22 transition metals missed by 0.4 eV per atom on average, and a compound carries its elements' errors in proportion.", "The states at the Fermi level are averaged over about 0.1 eV.", "A label such as Fe1 counts that element's sites, in the structure's order.", "Our list of phases has no other structure of this formula, so none was compared.", "r²SCAN puts the magnetic metals Cr, Fe and Co too low in energy beside many of their compounds, so one that has been made can seem unstable, most of all where that element is among its competing phases. In our tests, the formation energies of CoSb, Co₂P, Zr₂Co, HfCo₂, FeGe, FeSi and Cr₃Si lay about 0.1 to 0.2 eV per atom above measured ones, but those of Pt's alloys with Cr or Fe (CrPt₃, FePt, FePt₃ and Fe₃Pt) lay about as far below.", "r²SCAN can give a metal moments that are too large, or that the real one lacks, and can choose the wrong order."], "structure": {"cell": {"a": 4.033, "c": 5.75}, "sites": [["Fe", "1a", 0, 0, 0], ["Fe", "1c", 0.5, 0.5, 0.5], ["Fe", "2g", 0, 0.5, 0.2398], ["Ni", "1b", 0.5, 0.5, 0], ["Ir", "1d", 0, 0, 0.5], ["Si", "2g", 0, 0.5, 0.7586]], "relaxed_in": "r²SCAN", "before_relaxation": {"source": "a calculated one from the Open Quantum Materials Database", "space_group": "P-4m2", "cell": {"a": 4.044, "c": 5.725}, "sites": [["Fe", "1a", 0, 0, 0], ["Fe", "1c", 0.5, 0.5, 0.5], ["Fe", "2g", 0, 0.5, 0.2378], ["Ni", "1b", 0.5, 0.5, 0], ["Ir", "1d", 0, 0, 0.5], ["Si", "2g", 0, 0.5, 0.7585]]}}, "values": {"formation_energy_eV_per_atom": -0.328, "energy_above_hull_meV_per_atom": 31, "cohesive_energy_eV_per_atom": 5.3, "band_gap_eV": 0.0, "states_at_fermi_level_per_eV_per_atom": 0.33, "unenhanced_sommerfeld_coefficient_mJ_per_K2_per_mol_of_atoms": 0.78, "density_g_per_cm3": 9.42, "volume_Å3_per_atom": 11.69, "magnetic_order": "ferromagnetic", "kind_of_order_is_decided_in_this_method": true, "net_moment_μB_per_formula_unit": 10.72, "formation_energy_with_spin_orbit_eV_per_atom": -0.324, "band_gap_with_spin_orbit_eV": 0.0, "states_at_fermi_level_with_spin_orbit_per_eV_per_atom": 0.36, "dimensions_of_bonding": 3, "is_polar": false, "nearest_neighbours_Å": {"Fe–Fe": 2.44, "Fe–Ni": 2.44, "Fe–Si": 2.45, "Ir–Si": 2.51}, "neighbours": {"Fe1": "4 Fe at 2.44 Å, 4 Si at 2.45 Å, 4 Ni at 2.85 Å and 2 Ir at 2.87 Å", "Fe2": "4 Si at 2.51 Å, 4 Fe at 2.51 Å, 4 Ir at 2.85 Å and 2 Ni at 2.87 Å", "Fe3": "4 Fe (2 at 2.44 and 2 at 2.51 Å), 2 Ni at 2.44 Å, 2 Ir at 2.51 Å and 5 Si (1 at 2.77 and 4 at 2.85 Å)", "Ni": "10 Fe (4 at 2.44, 4 at 2.85 and 2 at 2.87 Å) and 4 Si at 2.45 Å", "Ir": "4 Si at 2.51 Å and 10 Fe (4 at 2.51, 4 at 2.85 and 2 at 2.87 Å)", "Si": "9 Fe at 2.45 to 2.85 Å, 2 Ni at 2.45 Å and 2 Ir at 2.51 Å"}, "shortest_distances_of_other_pairs_Å": {"Si–Si": 3.98}, "lowest_mixture_of_other_formulas": [{"formula": "Fe2IrSi", "space_group": "P4/nmm", "share_of_atoms": 0.5, "formation_energy_eV_per_atom": -0.399, "structure_is_from": "our own calculations"}, {"formula": "Fe5NiSi2", "space_group": "P-4m2", "share_of_atoms": 0.286, "formation_energy_eV_per_atom": -0.275, "structure_is_by_analogy": true}, {"formula": "Ni2Si", "space_group": "Pnma", "share_of_atoms": 0.134, "formation_energy_eV_per_atom": -0.529, "structure_is_from": "the Materials Project"}, {"formula": "Fe8Si", "space_group": "C2/m", "share_of_atoms": 0.08, "formation_energy_eV_per_atom": -0.115, "structure_is_from": "our own calculations"}], "energy_above_that_mixture_meV_per_atom": 31}, "notes_on_the_results": {"notes": ["The formation energy is relative to ferromagnetic bcc Fe, ferromagnetic fcc Ni, fcc Ir and diamond Si."]}, "run_times": {"relaxation_and_ground_state": ["The learned potential PET-OMat, first guess at the structure, which DFT may not use (8 atoms): 27 s on 4 vCPUs (AMD EPYC).", "r²SCAN single point, 17 runs (8 atoms): from 14 s (360 k-points, light settings) to 62 s (864 k-points, spin-polarised) on 4 vCPUs (Intel Xeon), summing to 7.9 min.", "r²SCAN single point, 8 runs (16 atoms, spin-polarised): from 7 s (196 k-points, light settings) to 75 s (180 k-points, light settings) on 16 vCPUs, summing to 3.5 min.", "r²SCAN relaxation, 4 runs (spin-polarised): from 8 s (8 atoms, 392 k-points, 5 steps) to 56 s (16 atoms, 224 k-points, 6 steps) on 16 vCPUs, summing to 1.9 min.", "r²SCAN single point (8 atoms, 294 k-points, spin-polarised, light settings): 79 s on 4 vCPUs (Intel Xeon).", "r²SCAN single point with band energies (8 atoms, 864 k-points, bands at 205 k-points, spin-polarised): 12 s on 16 vCPUs (AMD EPYC).", "r²SCAN single point with density of states (8 atoms, 245 k-points, 1,960-point k-mesh for the density of states, spin-polarised): 9 s on 16 vCPUs (AMD EPYC).", "r²SCAN+SOC single point with density of states (8 atoms, 245 k-points, 1,960-point k-mesh for the density of states): 31 s on 16 vCPUs (AMD EPYC).", "Together these used 2.3 vCPU-hours."]}}